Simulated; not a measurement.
{"formula": "C8H14O10", "space_group": "P2_1/c", "property": "Bader charges", "method": {"name": "r²SCAN+rVV10, with Bader's analysis of the density", "program": "our DFT code", "known_error": "In our tests on over 100 crystals, our DFT code's and VASP's mean charges of an element differed by 0.01 e in the median, and by about 0.3 e at most, in perchlorates, where our DFT code's match a calculation with all the electrons."}, "notes": ["Sites are numbered by element in the order of the structure's list, and are given only where an element's atoms differ by 0.05 e or more.", "A Bader charge is not an oxidation state: in a salt it's usually smaller, and in an alloy it also counts how the atoms share the space.", "Our own script averages the atoms' charges, and gives any maximum of the density on a bond between two like atoms of a non-metal or metalloid to those atoms.", "The remaining notes are on the crystal's structure and ground state.", "In a crystal of molecules, the gap in r²SCAN+rVV10 was typically 35 to 45% narrower than by G₀W₀ in our tests."], "structure": {"cell": {"a": 7.24, "b": 9.16, "c": 8.535, "beta": 110.24}, "sites": [["C", "4e", 0.0534, 0.077, 0.2192], ["C", "4e", 0.0701, 0.5218, 0.4528], ["C", "4e", 0.2129, 0.6408, 0.5467], ["C", "4e", 0.3535, 0.6869, 0.461], ["H", "4e", 0.1503, 0.0751, 0.9375], ["H", "4e", 0.1343, 0.7369, 0.5664], ["H", "4e", 0.1603, 0.0284, 0.4499], ["H", "4e", 0.2355, 0.1743, 0.6567], ["H", "4e", 0.3036, 0.6023, 0.671], ["H", "4e", 0.3363, 0.0207, 0.7035], ["H", "4e", 0.466, 0.1617, 0.542], ["O", "4e", 0.0697, 0.5151, 0.841], ["O", "4e", 0.1327, 0.1968, 0.2426], ["O", "4e", 0.3053, 0.0977, 0.6184], ["O", "4e", 0.3883, 0.6151, 0.3536], ["O", "4e", 0.4387, 0.6873, 0.0157]], "relaxed_in": "r²SCAN+rVV10", "starting_structure": "a measured one from the Crystallography Open Database"}, "values": {"mean_charges_e": {"C": 0.85, "H": 0.4, "O": -1.25}, "charges_of_unlike_sites_e": {"C1": 1.68, "C2": 0.04, "C3": 0.01, "C4": 1.68, "H1": 0.07, "H2": 0.07, "H3": 0.65, "H4": 0.66, "H5": 0.07, "H6": 0.65, "H7": 0.66}, "mean_basin_volumes_Å3": {"C": 6.1, "H": 3.5, "O": 16.8}}, "ground_state": {"method": "r²SCAN+rVV10", "program": "our DFT code", "energy_above_hull_meV_per_atom": 86, "magnetic_order": "none"}, "notes_on_the_results": {"notes": ["The remaining notes are on the crystal's structure and ground state.", "Its volume ends 9% smaller than in the measured structure from which it began. The calculation leaves out thermal and zero-point expansion."]}, "run_times": {"this_property": ["Our DFT code, r²SCAN+rVV10 single point with Bader charges (64 atoms, 72 k-points): 28 s on 16 vCPUs (AMD EPYC)."]}}